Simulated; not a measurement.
{"formula": "Sr2AlSbS5", "space_group": "Cmc2_1", "property": "spin–orbit splittings at the band edges", "method": {"name": "r²SCAN with spin–orbit coupling", "program": "dft", "known_error": "In our tests on 11 semiconductors with no atom heavier than tellurium, r²SCAN's split-off energies were typically 5% under the measured ones (in Carrier and Wei, arXiv:cond-mat/0403409), while its gaps are usually too narrow, and its spin splittings have had only one test against measurement (Sakano et al., arXiv:1205.3005)."}, "notes": ["The bands, and so the gap, were made self-consistent with spin–orbit coupling, with no atom moved.", "Coordinates of k are in the reciprocal axes of the conventional cell.", "The remaining notes are on the crystal's structure and ground state.", "The gap in r²SCAN is typically 20 to 30% too narrow, by our tests."], "structure": {"cell": {"a": 3.947, "b": 17.549, "c": 12.576}, "sites": [["Sr", "4a", 0, 0.1116, 0], ["Sr", "4a", 0, 0.1286, 0.3516], ["Al", "4a", 0, 0.4531, 0.2649], ["Sb", "4a", 0, 0.2018, 0.6432], ["S", "4a", 0, 0.0147, 0.6783], ["S", "4a", 0, 0.2842, 0.9982], ["S", "4a", 0, 0.3272, 0.3044], ["S", "4a", 0, 0.3403, 0.6734], ["S", "4a", 0, 0.4911, 0.9226]], "relaxed_in": "r²SCAN", "starting_structure": "a calculated one from the Alexandria database"}, "values": {"r²SCAN_gap_without_the_coupling_eV": 1.97, "r²SCAN_gap_with_the_coupling_eV": 1.91, "valence_top_at": "near k = (0.22, 1, 0)", "conduction_bottom_at": "near k = (0, 0.67, 0)", "valence_spin_splitting_meV": 2, "conduction_spin_splitting_meV": 12}, "ground_state": {"method": "r²SCAN", "program": "dft", "energy_above_hull_meV_per_atom": 34, "magnetic_order": "none"}, "notes_on_the_results": {"notes": ["Without the coupling, neither edge is a threefold level that lies clear of the other bands, so no split-off energy is given.", "Spins at the valence edge: the band's two branches lie 1.8 meV apart. The edge is a valley away from the k-points at which time reversal makes them meet, so it has no linear coefficient.", "Spins at the conduction edge: the band's two branches lie 12 meV apart. The edge lies 0.119 Å⁻¹ from the zone-boundary point k = (0, 1, 0), where time reversal makes them meet, and 20 meV lower than the band there. That is more than the splitting, so the edge has been moved by something else, and no linear coefficient describes it. Close to that point the band's branches part by 2αk, with α of 0.18 eV Å along [0 1 0], 0.06 along [1 0 0], and next to nothing at right angles to both, which doesn't count as the edge's."]}, "run_times": {"this_property": ["r²SCAN+SOC single point with band energies (18 atoms, 24 k-points, with a search for the band edges over many further k-points): 81 s on 16 vCPUs (AMD EPYC)."]}}